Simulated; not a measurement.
{"molecule": "As(tBu)", "what": "The cross section and rate for the ionisation of (tert-butyl)arsenic by electrons, with its polarisability, in the gas", "formula": "C4H9As", "ligands": {"tBu": "tert-butyl"}, "about": "Each species is calculated as one molecule in vacuum, in its lowest form found. Molecules are chosen to fill series, and some have never been made.", "series": ["The ions of M(tBu), in the gas", "The ions of AsX, in the gas", "The ions of AsHₙ(tBu), in the gas"], "method": {"structure": "The lowest form found of the neutral, a triplet, from starts that the learned potential OrbMol-v2 proposed. It was relaxed in ωB97X-D3(BJ), in PySCF.", "cross_section": "The binary-encounter-Bethe (BEB) model of Kim and Rudd (Phys. Rev. A 50, 3954), a formula with no fitted constant, on the binding and kinetic energies of Hartree–Fock orbitals from PySCF 2.15.1. Those are in def2-TZVP. The level with the largest share (96%) of the orbital that ωB97X-D3(BJ)'s ion lacks is moved to ωB97M-V's vertical ionisation energy, as is any that lies above that, and the others keep Hartree–Fock's energies, which are often too deep. The rates depend strongly on those levels, so they're rougher than the peak. It's the total over all the ions that a collision gives, but leaves out excitation followed by autoionisation. Orbitals of like energies are listed together. Atoms beyond Ne have that basis uncontracted, and SBKJC core potentials, after Huo and Kim (Chem. Phys. Lett. 319, 576). Ionisation from those cores is left out.", "on_G₀W₀'s_levels": "The same sum, on ωB97X-D3(BJ)'s orbitals in that basis, with their binding energies from PySCF's G₀W₀ (density-fitted, by analytic continuation), and with no level moved. Each estimates a band of the photoelectron spectrum, without spin–orbit coupling, though beyond about 20 eV a real band often breaks up into satellites. Levels that DFT puts deeper than 40 eV only keep DFT's energies, and are marked so. A level's make-up is Löwdin's, in the free atoms' orbitals. Each spin has levels of its own, which only roughly stand for the ion's multiplets.", "dipole_and_polarisability": "ωB97M-V without its VV10 term, in PySCF, with all electrons in x2c-TZVPPall and diffuse functions. The polarisability is the electronic part alone, from the dipole in small static fields."}, "checks_against_measurements": ["On 13 measured peak cross sections of main-group molecules (etchants, CO2 and halides of Si, Ga, Ge and Sn), BEB on Hartree–Fock's levels is off by a mean of 1.54 Å² (20.6%), and it misses the limits that were set beforehand (20% in values, 50% in their differences, and 85% of those with the right sign). Its mean signed error is -9.8%, and its largest is 3.71 Å². Its differences between related molecules are 38% off, and 10 of the 11 that are clearly not zero have the right sign. On those 13, BEB on G₀W₀'s levels is off by 22.7%, and misses the limits too. On 7 more (alcohols, oxides of nitrogen and C2H2), which are too few to judge, the two are off by 12.5% and 20.6%, or 16.1% and 19.5% with a rough value for SiMe4.", "The rates, and the cross sections away from the peak, aren't checked.", "On 240 measured photoelectron bands up to 20 eV, of 50 small closed-shell molecules with no metal (matched in order), G₀W₀ is off by a mean of 0.24 eV (1.6%) and at most 1.0 eV, which passes the limit of 3% that was set beforehand. On 58 measured first bands of closed shells, many with heavy atoms, G₀W₀ is off by a mean of 0.15 eV (1.3%) and at most 0.5 eV, which passes the limit of 3% that was set beforehand. Radicals' aren't checked.", "On 16 measured polarisabilities (of hydrides, halides, three metallocenes and OsO4), ωB97M-V is off by a mean of 0.31 Å³ (3.6%), which passes the limit of 6% that was set beforehand, as do its trends. It had no case like this one, so this counts as unchecked."], "vertical_ionisation_energy_eV": {"ωB97M-V": 8.26, "PBE0-D3(BJ)": 8.36, "r²SCAN-D4": 8.46, "B2GP-PLYP-D3(BJ)": 8.31, "CCSD(T)": 8.41}, "Hartree–Fock_orbitals_[binding_eV,kinetic_eV,electrons]": [[9.1, 15.4, 2, "moved to the ionisation energy"], [9.8, 24.2, 1], [10.2, 25.2, 1], [12.9, 33.8, 4], [14.1, 28.3, 2], [14.8, 26.5, 4], [15.0, 19.9, 1], [16.3, 22.5, 1], [16.4, 25.8, 4], [18.0, 22.6, 1], [19.4, 30.4, 1], [21.1, 29.5, 1], [22.8, 17.5, 1], [25.4, 34.7, 4], [29.7, 33.6, 2], [305.6, 435.9, 8]], "BEB_cross_section_Å²": {"10 eV": 0.572, "12 eV": 1.46, "15 eV": 2.93, "20 eV": 6.24, "30 eV": 10.9, "50 eV": 14.4, "70 eV": 14.9, "100 eV": 14.2, "200 eV": 10.9, "500 eV": 6.23, "1000 eV": 3.74}, "its_peak": {"eV": 68, "Å²": 14.9}, "BEB_rate_coefficient_for_Maxwellian_electrons_m³_per_s": {"kT = 2 eV": {"value": 7.4e-16, "with_the_methods'_highest_and_lowest_ionisation_energies": [6.7e-16, 7.4e-16]}, "kT = 3 eV": {"value": 4.6e-15, "with_the_methods'_highest_and_lowest_ionisation_energies": [4.3e-15, 4.6e-15]}, "kT = 5 eV": {"value": 2.5e-14, "with_the_methods'_highest_and_lowest_ionisation_energies": [2.4e-14, 2.5e-14]}, "kT = 10 eV": {"value": 1.1e-13, "with_the_methods'_highest_and_lowest_ionisation_energies": [1.1e-13, 1.1e-13]}}, "on_G₀W₀'s_levels": {"G₀W₀_levels_[binding_eV,kinetic_eV,electrons,make-up]": [[8.6, 15.7, 2, "95% As 4p"], [9.5, 25.8, 1, "40% As 4p, 38% C 2p"], [10.0, 26.2, 1, "40% C 2p, 40% As 4p"], [12.1, 34.4, 4, "74% C 2p, 24% H 1s"], [13.3, 29.1, 2, "57% C 2p, 42% H 1s"], [13.9, 27.0, 4, "60% C 2p, 36% H 1s"], [14.5, 21.2, 1, "35% C 2p, 34% As 4s"], [15.2, 22.7, 1, "48% C 2p, 25% H 1s"], [15.3, 26.4, 4, "68% C 2p, 26% H 1s"], [16.8, 26.0, 1, "49% C 2p, 21% As 4s"], [17.4, 31.7, 1, "38% C 2p, 23% H 1s"], [19.0, 25.3, 1, "35% C 2p, 25% As 4s"], [19.8, 17.8, 1, "53% As 4s, 27% C 2p"], [22.5, 35.5, 4, "48% C 2s, 33% H 1s"], [25.5, 34.0, 2, "64% C 2s"], [279.6, 435.5, 8, "99% C 1s", "DFT's"]], "BEB_cross_section_Å²": {"10 eV": 0.446, "12 eV": 1.32, "15 eV": 3.14, "20 eV": 6.91, "30 eV": 12.1, "50 eV": 15.7, "70 eV": 16.2, "100 eV": 15.3, "200 eV": 11.7, "500 eV": 6.68, "1000 eV": 4.0}, "its_peak": {"eV": 66, "Å²": 16.2}, "BEB_rate_coefficient_for_Maxwellian_electrons_m³_per_s": {"kT = 2 eV": 6.9e-16, "kT = 3 eV": 4.6e-15, "kT = 5 eV": 2.6e-14, "kT = 10 eV": 1.2e-13}, "agreement": "Its first level, at 8.59 eV, is 3% above ωB97M-V's vertical ionisation energy without its spin–orbit shift. Its peak is 9% above that on Hartree–Fock's levels, and its rate at kT = 3 eV is 1% above theirs."}, "in_ωB97M-V": {"dipole_moment_D": 1.18, "mean_polarisability_Å³": 12.5}, "atoms_in_ωB97X-D3(BJ)_Å": "As 0.000 0.000 0.000; C -1.461 2.460 0.174; C -1.289 1.156 0.963; C -2.628 0.415 1.067; C -0.732 1.449 2.362; H -1.849 2.271 -0.840; H -2.177 3.125 0.691; H -0.508 3.003 0.077; H -2.525 -0.532 1.621; H -3.367 1.039 1.602; H -3.041 0.183 0.072; H -0.589 0.524 2.943; H 0.237 1.971 2.311; H -1.434 2.094 2.923", "run_times": ["ωB97X-D3(BJ) relaxations of a neutral species, with its vibrations, and its single points in four functionals and with spin–orbit coupling, and its ions at that structure, its Hartree–Fock orbitals and its dipole in small fields, in PySCF (14 atoms): 613 s on 4 vCPUs (AMD EPYC).", "ωB97X-D3(BJ) single points of a neutral and its cation, with the neutral's Hartree–Fock orbitals and G0W0 levels, in PySCF (14 atoms): 131 s on 4 vCPUs (Intel Xeon)."]}